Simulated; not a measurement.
{"formula": "Rb3OsBr2F6", "space_group": "P-3m1", "property": "relaxed structure and formation energy", "method": {"name": "r²SCAN", "program": "dft", "known_error": "On oxides and halides in our tests, it missed measured formation enthalpies by 0.07 eV per atom and volumes by 1% on average. Its competing phases and elements may have used any of our builds. Put on one zero, their energies agreed within 0.13 meV per atom in nine of ten, but about one magnetic run in fifty ended in another state."}, "notes": ["The values with spin–orbit coupling rest on a further run, with no atom moved and the spins started along c. All the others leave it out.", "The hull is built from a list of measured and predicted phases of these elements, in the same method. Most of those were relaxed by a learned potential and then loosely by DFT, which in a few left the potential's cell as it was.", "In our tests the cohesive energies of 22 transition metals missed by 0.4 eV per atom on average, and a compound carries its elements' errors in proportion.", "The formation energy is relative to bcc Rb, hcp Os, solid Br₂ and F₂ molecules.", "Our list of phases has no other structure of this formula, so none was compared.", "Its gap is called direct or indirect in the zone of the magnetic cell, which is twice as large as the crystal's primitive cell and folds its bands.", "With spin–orbit coupling a gap in r²SCAN is usually too narrow, so it needn't be nearer the real one than the gap without.", "The magnetic orders were compared without spin–orbit coupling, which is strong on Os, and can change which is lowest.", "r²SCAN can choose the wrong magnetic order, or give one to a crystal that really has none."], "caution": "Some of these results are doubtful; see the notes after them.", "structure": {"cell": {"a": 8.446, "c": 4.683}, "sites": [["Rb", "3e", 0.5, 0, 0], ["Os", "1b", 0, 0, 0.5], ["Br", "2d", "1/3", "2/3", 0.4911], ["F", "6i", 0.1063, 0.8937, 0.7306]], "relaxed_in": "r²SCAN", "before_relaxation": {"source": "a calculated one from the Alexandria database", "space_group": "C2/m", "cell": {"a": 15.01, "b": 8.547, "c": 4.729, "beta": 91.32}, "sites": [["Rb", "2a", 0, 0, 0], ["Rb", "4e", 0.25, 0.25, 0], ["Os", "2d", 0, 0.5, 0.5], ["Br", "4i", 0.1666, 0, 0.4892], ["F", "4i", 0.3947, 0, 0.7226], ["F", "8j", 0.0529, 0.3397, 0.7338]]}}, "values": {"formation_energy_eV_per_atom": -2.233, "energy_above_hull_meV_per_atom": 40, "cohesive_energy_eV_per_atom": 3.76, "band_gap_eV": 1.99, "gap_is_direct": true, "least_direct_gap_eV": 1.99, "density_g_per_cm3": 4.14, "volume_Å3_per_atom": 24.11, "magnetic_order": "antiferromagnetic", "kind_of_order_is_decided_in_this_method": true, "net_moment_μB_per_formula_unit": 0.0, "formation_energy_with_spin_orbit_eV_per_atom": -2.233, "band_gap_with_spin_orbit_eV": 1.58, "dimensions_of_bonding": 3, "is_polar": false, "nearest_neighbours_Å": {"Os–F": 1.89, "Rb–F": 3.24, "Rb–Br": 3.35}, "neighbours": {"Rb": "4 F at 3.24 Å and 4 Br (2 at 3.35 and 2 at 3.41 Å) [RbF₄Br₄ hexagonal bipyramid]", "Os": "6 F at 1.89 Å [OsF₆ octahedron]", "Br": "6 Rb (3 at 3.35 and 3 at 3.41 Å)", "F": "1 Os at 1.89 Å and 2 Rb at 3.24 Å"}, "lowest_mixture_of_other_formulas": [{"formula": "RbOsF6", "space_group": "R-3", "share_of_atoms": 0.667, "formation_energy_eV_per_atom": -2.415, "structure_is_by_analogy": true}, {"formula": "RbBr", "space_group": "Fm-3m", "share_of_atoms": 0.333, "formation_energy_eV_per_atom": -1.989, "structure_is_from": "the Materials Project"}], "energy_above_that_mixture_meV_per_atom": 40}, "notes_on_the_results": {"notes": ["DFT reaches this structure both by itself and after a learned potential has taken the relaxation's first steps. No distortion of lower symmetry was looked for, except any that an order of spins or orbitals brings, so the crystal may be unstable against one.", "The crystal's relaxation began in space group C2/m with 12 atoms in the primitive cell, and ended within 0.03 Å of the higher symmetry of space group P-3m1.", "Without a U, the gap in r²SCAN of a compound with moments on an open d shell can be several times too narrow."]}, "run_times": {"relaxation_and_ground_state": ["The learned potential PET-MAD, first guess at the structure, which DFT may not use (12 atoms): 20 s on 4 vCPUs (AMD EPYC).", "r²SCAN single point, 7 runs: from 7 s (12 atoms, 32 k-points, light settings) to 22 s (24 atoms, 16 k-points, spin-polarised, light settings) on 4 vCPUs (Intel Xeon), summing to 1.8 min.", "r²SCAN single point (24 atoms, 18 k-points, spin-polarised, light settings): 7 s on 16 vCPUs (Intel Xeon).", "r²SCAN relaxation, 6 runs (spin-polarised): from 7 s (12 atoms, 24 k-points, 5 steps) to 27 s (24 atoms, 72 k-points, 2 steps) on 16 vCPUs (Intel Xeon), summing to 97 s.", "r²SCAN single point with band energies, 3 runs (24 atoms, spin-polarised): from 15 s (16 k-points, bands at 9 k-points) to 54 s (72 k-points, bands at 64 k-points) on 16 vCPUs (Intel Xeon), summing to 1.7 min.", "r²SCAN+SOC single point with band energies, 2 runs (24 atoms, 16 k-points): 46 s (bands at 9 k-points) and 77 s (with a search for the band edges over many further k-points) on 16 vCPUs (Intel Xeon).", "Together these used 96 vCPU-minutes."]}}